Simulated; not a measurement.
{"formula": "Pd2Au", "space_group": "I4/mmm", "property": "Mössbauer parameters", "of": {"nucleus": "197Au"}, "method": {"name": "r²SCAN", "program": "dft", "known_error": "Those of linear gold(I) were 11 to 38% too small, and those of square-planar gold(III) up to 1.9 mm/s off, most of all where the measured one is near zero."}, "notes": ["Spin–orbit coupling is left out, which can move the gradients at and beside Au. In our tests it moved some heavy elements' by next to nothing, and Bi's in Bi₂Se₃ by over half."], "structure": {"cell": {"a": 2.806, "c": 12.017}, "sites": [["Pd", "4e", 0, 0, 0.3302], ["Au", "2a", 0, 0, 0]], "relaxed_in": "r²SCAN", "starting_structure": "a calculated one from the Alexandria database"}, "values": {"sites": {"Au": {"isomer_shift_mm_per_s": null, "quadrupole_splitting_mm_per_s": 0.09, "Vzz_1e21_V_per_m2": 0.86, "asymmetry": 0, "Vzz_axis": "along c"}}}, "ground_state": {"method": "r²SCAN", "program": "dft", "energy_above_hull_meV_per_atom": 23, "magnetic_order": "none"}, "notes_on_the_results": {"notes": ["The parameters are for atoms at rest. Velocities are for the γ ray of 77.3 keV. The splitting has the sign of eQVzz, for the ground level's tabulated quadrupole moment Q of +547 mb (Stone, IAEA, INDC(NDS)-0833, 2021).", "At Au the isomer shift comes out as +0.28 mm/s.", "At Au, a coarser mesh of k-points changes the quadrupole splitting by 0.01 mm/s.", "By Löwdin's projections in the DFT code, Au's d orbitals hold 9.73 electrons, and dxy + dx²−y² − (dxz + dyz)/2 − dz² is 0.00, with z along the axis of Vzz. These counts move charge from anions to cations, so they compare only between sites with like neighbours, and to about 0.03 electron. A positive imbalance makes Vzz more positive, but uneven p orbitals, which aren't counted, often outweigh it.", "The isomer shift is against a source in Pt, from the density at the nucleus by a straight line that is fitted to the measured shifts of 12 sites. It misses those by nearly a fifth of their range, so the shift isn't given as a value.", "The remaining notes are on the crystal's structure and ground state.", "Another structure of this formula, one from Alexandria in space group Immm, lies 10 meV per atom below the crystal."]}, "run_times": {"this_property": ["r²SCAN single point with electric field gradients (3 atoms, 21,600 k-points): 62 s on 4 vCPUs (Intel Xeon).", "r²SCAN single point with electric field gradients on a coarser k-mesh as a check (3 atoms, 8,575 k-points): 18 s on 4 vCPUs (Intel Xeon).", "r²SCAN single point (3 atoms, 4,608 k-points): 15 s on 4 vCPUs (AMD EPYC).", "Together these used 6.3 vCPU-minutes."]}}